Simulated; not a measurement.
{"formula": "VRh2Zn", "space_group": "Pmmm", "property": "Bader charges", "method": {"name": "r²SCAN, with Bader's analysis of the density", "program": "our DFT code", "known_error": "In our tests on over 100 crystals, our DFT code's and VASP's mean charges of an element differed by 0.01 e in the median, and by about 0.3 e at most, in perchlorates, where our DFT code's match a calculation with all the electrons."}, "notes": ["A Bader charge is not an oxidation state: in a salt it's usually smaller, and in an alloy it also counts how the atoms share the space.", "Our own script averages the atoms' charges, and gives any maximum of the density on a bond between two like atoms of a non-metal or metalloid to those atoms.", "Electrons between the atoms, as in an electride, count as an atom's unless the density has a maximum there.", "The remaining notes are on the crystal's structure and ground state.", "r²SCAN can give a metal moments that are too large, or that the real one lacks, and can choose the wrong order."], "structure": {"cell": {"a": 2.968, "b": 5.89, "c": 6.152}, "sites": [["V", "2m", 0, 0.2292, 0], ["Rh", "2s", 0.5, 0, 0.2611], ["Rh", "2t", 0.5, 0.5, 0.2329], ["Zn", "2n", 0, 0.2653, 0.5]], "relaxed_in": "r²SCAN", "starting_structure": "a calculated one from the Alexandria database"}, "values": {"mean_charges_e": {"V": 1.21, "Rh": -0.8, "Zn": 0.39}, "mean_basin_volumes_Å3": {"V": 9.3, "Rh": 16.8, "Zn": 10.8}}, "ground_state": {"method": "r²SCAN", "program": "our DFT code", "energy_above_hull_meV_per_atom": 6, "magnetic_order": "antiferromagnetic"}, "notes_on_the_results": {"notes": ["The remaining notes are on the crystal's structure and ground state.", "The crystal's relaxation began in space group P4/mmm with 4 atoms in the primitive cell, and didn't keep that symmetry.", "Against the structure on which the magnetic orders were first compared, the lowest one's relaxation shifts atoms by up to 0.12 Å."]}, "run_times": {"this_property": ["Our DFT code, r²SCAN single point with Bader charges (16 atoms, 1,008 k-points, spin-polarised): 2.4 min on 16 vCPUs (AMD EPYC)."]}}